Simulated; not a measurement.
{"formula": "Pd2CuIn", "space_group": "Pmmn", "property": "orbital make-up of the electronic states", "method": {"name": "r²SCAN, with Löwdin's projections of the states", "program": "our DFT code", "known_error": "In our tests on 61 crystals, our DFT code and VASP agreed within 0.05 eV on a centre and 1 point on a share nine times in ten, but another choice of orbitals often changes a share by 10 to 60% of itself, and typically moves a centre by 0.1 eV, or by 0.3 for an early metal's d and 0.7 for a metal's p."}, "notes": ["Our DFT code projects the states on free atoms' orbitals, made orthogonal by Löwdin's method, and our own script averages over energy, so counts and shares are approximate.", "A shell's centre is the mean energy of the middle 80% of its filled states, over all its element's atoms, and its marks are the means around their 10% and 90% points. Its count includes its share of the bonds, so a formally empty shell has one too.", "Energies are from the Fermi level, and states are counted down to −12 eV, or −17 for In 5s and In 5p. A shell may have gaps between its marks, so its centre is a mean and needn't be a level. Weight in a distant band can pull a mark far out, and the centre too.", "Densities of states are of both spins, and are converged to about 5%, except beside narrow peaks and in dips. Those at the Fermi level are averaged over about 0.1 eV, so beside a steep edge they take in its tail.", "The rest of the states lies in shells that aren't named, such as most elements' outer s, or in no orbital, as between the atoms. Most metals' empty p shells aren't projected on, so their neighbours' counts and shares take in part of that weight.", "These states are calculated without spin–orbit coupling, which would split In 5p."], "caution": "The crystal's structure or ground state is in some doubt; see the notes after the results.", "structure": {"origin_choice": 2, "cell": {"a": 4.547, "b": 5.815, "c": 4.612}, "sites": [["Pd", "4e", 0.25, -0.0001, 0.211], ["Cu", "2a", 0.25, 0.25, 0.7182], ["In", "2b", 0.25, 0.75, 0.7082]], "relaxed_in": "r²SCAN", "starting_structure": "a calculated one from the Alexandria database"}, "values": {"filled_shells": {"Pd 4d": {"electrons_per_atom": 9.4, "centre_eV": -3.14, "lower_mark_eV": -4.8, "upper_mark_eV": -1.5}, "Cu 3d": {"electrons_per_atom": 9.8, "centre_eV": -2.48, "lower_mark_eV": -3.9, "upper_mark_eV": -1.5}, "In 5s": {"electrons_per_atom": 1.2, "centre_eV": -6.45, "lower_mark_eV": -8.3, "upper_mark_eV": -1.7}, "In 5p": {"electrons_per_atom": 2.2, "centre_eV": -3.71, "lower_mark_eV": -6.1, "upper_mark_eV": -0.6}}, "states_at_the_fermi_level_per_eV_per_atom": 0.29, "mean_states_per_eV_per_atom_in_ranges_from_the_fermi_level": {"−1.5 to 0 eV": 0.54, "−0.3 to 0 eV": 0.3, "0 to 0.3 eV": 0.3, "0 to 1.5 eV": 0.3}, "shares_at_the_fermi_level_percent": {"In 5p": 35, "Pd 4d": 32, "Cu 3d": 9, "In 5s": 6, "the rest": 19}, "states_at_the_fermi_level_per_eV_per_atom_of_its_element": {"Pd 4d": 0.19, "Cu 3d": 0.1, "In 5s": 0.065, "In 5p": 0.4}}, "ground_state": {"method": "r²SCAN", "program": "our DFT code", "energy_above_hull_meV_per_atom": 16, "magnetic_order": "none"}, "notes_on_the_results": {"notes": ["Within 1.5 eV of the Fermi level the density of states, per eV and atom and averaged over about 0.1 eV, is highest (2.00) at the lower end of that range. Within 1.5 eV of the Fermi level it is lowest (0.28) at the upper end of that range.", "The remaining notes are on the crystal's structure and ground state.", "The crystal lies 16 meV per atom above another structure of this formula, one from OQMD in space group I4/mmm."]}, "run_times": {"this_property": ["Our DFT code, r²SCAN single point with density of states (8 atoms, 384 k-points, 2,520-point k-mesh for the density of states): 35 s on 16 vCPUs (Intel Xeon)."]}}